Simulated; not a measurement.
{"formula": "FrInO2", "space_group": "I-42d", "property": "spin–orbit splittings at the band edges", "method": {"name": "r²SCAN with spin–orbit coupling", "program": "dft", "known_error": "In our tests on 11 semiconductors with no atom heavier than tellurium, r²SCAN's split-off energies were typically 5% under the measured ones (in Carrier and Wei, arXiv:cond-mat/0403409), while its gaps are usually too narrow, and its spin splittings have had only one test against measurement (Sakano et al., arXiv:1205.3005)."}, "notes": ["The bands, and so the gap, were made self-consistent with spin–orbit coupling, with no atom moved.", "Coordinates of k are in the reciprocal axes of the conventional cell.", "The remaining notes are on the crystal's structure and ground state.", "Nearly all the compounds of Fr from which the hull is built are copies of like elements' compounds, so a missing competing phase is likelier than usual.", "The gap of an oxide of Zn, Cd, In or tetravalent Sn in r²SCAN is often half the real one."], "structure": {"cell": {"a": 6.4, "c": 8.552}, "sites": [["Fr", "4a", 0, 0, 0], ["In", "4b", 0, 0, 0.5], ["O", "8d", 0.3848, 0.25, 0.125]], "relaxed_in": "r²SCAN", "starting_structure": "a guess, made by putting other elements into another crystal's structure, with its cell estimated from like compounds, by learned potentials and a fit to DFT's volumes"}, "values": {"r²SCAN_gap_without_the_coupling_eV": 2.23, "r²SCAN_gap_with_the_coupling_eV": 2.22, "valence_top_at": "near k = (0.09, 0.09, 0)", "conduction_bottom_at": "Γ", "valence_spin_splitting_meV": 8, "valence_spin_splitting_coefficient_α_eV_Å": "under 0.05", "conduction_spin_splitting_meV": 0, "conduction_spin_splitting_coefficient_α_eV_Å": "under 0.05"}, "ground_state": {"method": "r²SCAN", "program": "dft", "energy_above_hull_meV_per_atom": 1, "magnetic_order": "none"}, "notes_on_the_results": {"notes": ["Without the coupling, neither edge is a threefold level that lies clear of the other bands, so no split-off energy is given.", "Spins at the valence edge: the band's two branches lie 8.3 meV apart. The edge lies 0.130 Å⁻¹ from Γ, where time reversal makes them meet, and 4.6 meV higher than the band there. Near Γ they have no splitting that is linear in k, or one with a coefficient under 0.05 eV Å. The fit gives about 0.031, which is too small to be resolved here.", "Spins at the conduction edge: the band's two branches lie within 1 meV of each other. Near Γ they have no splitting that is linear in k, or one with a coefficient under 0.05 eV Å."]}, "run_times": {"this_property": ["r²SCAN+SOC single point with band energies (8 atoms, 75 k-points, with a search for the band edges over many further k-points): 76 s on 16 vCPUs (Intel Xeon)."]}}